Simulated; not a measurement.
{"material": "Pm-3m YPt₃(111) on P6₃/mmc Ti₂AlN(0001)", "family": "joints between two conductors", "design": {"substrate": "Ti2AlN", "film": "YPt3", "fit": 1}, "method": "One abrupt interface between two stoichiometric slabs in vacuum, at 0 K, with the film strained to the substrate. Indices are on the axes of each space group's standard setting. Each crystal was relaxed beforehand in r²SCAN+rVV10 in VASP. The learned potential PET-MAD ranked its faces and endings, and with D3 chose the arrangement, and but for magnetic metals and some other magnets set the film's thinning and inner displacements and each slab's far face, which DFT holds as they are. r²SCAN+rVV10 in our DFT code (PAW, 480 eV, dipole correction) relaxed up to 6 Å on each side of the interface, and the same atoms of each slab alone, for up to three pairs of endings. The values are those of the pair with the highest work of separation less the cost of its two cuts, which is the potential's less what the bare slabs gain in DFT.", "check_against_measurements": {"summary": "The works were compared with published values for 30 pairs. The 6 pairs of solid elements, whose values rest on estimated surface energies, were 0.27 J/m² off (root mean square), but the 24 of a metal on a carbide, nitride or boride, mostly measured as liquid drops and then raised by 28% (the median by which the solid metals' calculated surface energies exceed their liquids' measured surface tensions), were 1.3 J/m² too high on average, and their differences hardly beat predicting none (1.15 against 1.26 J/m²). The work functions of 41 faces, nearly all of elements, were 0.31 eV off, and 0.11 eV too low on average. Works between other compounds, and the distance, are unchecked. About a fifth of the library was added after this comparison: most of its magnets, ordered alloys and semimetals, every crystal of over 24 atoms, and those with Pr, Nd or a noble gas.", "properties": {"work of separation": {"bar": "missed, with an error in a change of 1.18 J/m², against a bar of 0.45 and 1.44 for predicting no change", "least_change_taken_as_resolved": "1.45 J/m²"}, "contact potential": {"bar": "missed, with an error in a change of 0.41 eV, against a bar of 0.30 and 0.82 for predicting no change", "least_change_taken_as_resolved": "0.45 eV"}}}, "warnings": ["Nothing tests how far the two crystals would react in time, or whether this interface could be grown. Other faces, endings or oxygen contents can give very different values."], "substrate": {"formula": "Ti2AlN", "space_group": "P6_3/mmc", "lattice_lengths_A": [2.975, 2.975, 13.605], "face": "(0001)", "cells_in_the_ending": 1, "outer_planes_before_relaxing": "Ti, N at 1.2 Å, Ti at 2.3 Å", "on_the_relaxed_bare_face": "each element's outermost atom lies at a depth of 0.0 Å for Ti, 1.1 Å for N and 4.5 Å for Al", "bare_work_function_eV": 4.88}, "film": {"formula": "YPt3", "space_group": "Pm-3m", "lattice_lengths_A": [4.088, 4.088, 4.088], "face": "(111)", "cells_in_the_ending": 1, "outer_planes_before_relaxing": "YPt₃, YPt₃ at 2.4 Å", "on_the_relaxed_bare_face": "each element's outermost atom lies at a depth of 0.0 Å for Y and 0.2 Å for Pt", "note": "The lattice lengths are the unstrained crystal's, and the bare levels the strained film's.", "bare_work_function_eV": 4.38}, "fit": "1 cell of YPt₃(111) on 4 of Ti₂AlN(0001), with [1-10] along [11-20], in 30.7 Å² and 52 atoms; the film is strained by +2.9% and +2.9% in the plane and −2.1% along its normal", "values": {"work_of_separation_J_per_m2": 5.29, "shortest_distance_across_A": 2.67, "contact_potential_eV": -0.5}, "standard_errors": {}, "definitions": {"work_of_separation_J_per_m2": "The energy to part the interface into two relaxed slabs, with the film still strained.", "shortest_distance_across_A": "The shortest distance between an atom of the substrate and one of the film.", "contact_potential_eV": "The film's work function less the substrate's, on the bare faces that join."}, "search": ["the learned potential PET-MAD, with D3's dispersion, relaxed 32 placings of 2 pairs of endings, and has a work of separation of 5.64 J/m² for this one", "Ti₂AlN ends, before relaxing and in one cell of its face, in Ti, N at 1.2 Å, Ti at 2.3 Å", "YPt₃ ends, before relaxing and in one cell of its face, in YPt₃, YPt₃ at 2.4 Å"], "other_endings": ["in the same DFT with Ti₂AlN ending in Al, Ti at 2.2 Å, which ranks 0.86 J/m² behind: contact potential +0.34 eV and work of separation 4.45 J/m², with a bare work function of 4.04 eV for Ti₂AlN and Pt–Al nearest across (its joined cell's furthest atom, of Y, moved 0.26 Å)"], "bonding": "shortest distance across 2.67 Å (Pt–Ti, the film's atom first); contacts within 1.17 times their covalent radii and 0.7 Å of both atoms' shortest: Pt–Ti 29.4 per nm² at 2.67–2.79 Å, Y–Ti 9.8 per nm² at 3.11–3.12 Å", "structure": {"cell_A": [[5.95, 0.0, 0.0], [-2.975, 5.153, 0.0], [0.0, 0.0, 36.0]], "symbols": "Al Ti N Ti Al Ti N Ti Al Ti N Ti Al Ti N Ti Al Ti N Ti Al Ti N Ti Al Ti N Ti Al Ti N Ti Y Pt Pt Pt Y Pt Pt Pt Y Pt Pt Pt Y Pt Pt Pt Y Pt Pt Pt", "substrate_atoms": 32, "positions_from_the_learned_potential_A": [[0.0, 1.71, 6.51], [1.49, 0.86, 8.74], [5.95, 0.0, 9.91], [-0.0, 1.72, 11.07], [1.49, 0.86, 13.28], [0.0, 1.71, 15.49], [-2.97, 5.15, 16.64], [1.48, 0.85, 17.82], [-1.49, 4.29, 6.51], [-0.0, 3.43, 8.74], [4.46, 2.58, 9.91], [-1.49, 4.29, 11.07], [-0.0, 3.44, 13.28], [-1.49, 4.29, 15.49], [4.46, 2.57, 16.66], [-0.01, 3.42, 17.8], [2.98, 1.71, 6.51], [4.46, 0.86, 8.74], [2.97, 0.0, 9.91], [2.97, 1.72, 11.07], [4.46, 0.86, 13.28], [2.97, 1.71, 15.49], [-0.01, 5.15, 16.64], [4.46, 0.87, 17.8], [1.49, 4.29, 6.51], [2.97, 3.43, 8.74], [1.49, 2.58, 9.91], [1.49, 4.29, 11.07], [2.98, 3.44, 13.28], [1.49, 4.29, 15.49], [1.49, 2.57, 16.65], [2.98, 3.42, 17.8], [4.46, 2.58, 29.49], [2.97, 5.15, 29.32], [0.01, 5.15, 29.32], [1.49, 2.59, 29.32], [1.49, 4.29, 27.07], [3.0, 1.73, 27.07], [-0.03, 1.73, 27.07], [-1.49, 4.26, 27.06], [1.49, 0.86, 24.77], [0.0, 3.43, 24.77], [2.98, 3.43, 24.77], [4.46, 0.86, 24.77], [4.46, 2.57, 22.41], [0.03, 0.02, 22.48], [2.94, 0.02, 22.48], [1.49, 2.53, 22.48], [1.49, 4.3, 20.39], [2.9, 1.67, 19.94], [0.08, 1.68, 19.94], [-1.49, 4.38, 19.95]], "relaxed_positions_A": [[0.0, 1.71, 6.51], [1.49, 0.86, 8.74], [5.95, 0.0, 9.91], [-0.0, 1.72, 11.07], [1.49, 0.86, 13.28], [0.01, 1.71, 15.51], [-2.98, 5.15, 16.67], [1.49, 0.86, 17.86], [-1.49, 4.29, 6.51], [-0.0, 3.43, 8.74], [4.46, 2.58, 9.91], [-1.49, 4.29, 11.07], [0.0, 3.44, 13.28], [-1.48, 4.3, 15.51], [4.46, 2.58, 16.69], [-0.01, 3.43, 17.82], [2.98, 1.71, 6.51], [4.46, 0.86, 8.74], [2.97, 0.0, 9.91], [2.97, 1.72, 11.07], [4.46, 0.86, 13.28], [2.97, 1.71, 15.51], [0.0, 5.15, 16.67], [4.46, 0.87, 17.82], [1.49, 4.29, 6.51], [2.97, 3.43, 8.74], [1.49, 2.58, 9.91], [1.49, 4.29, 11.07], [2.98, 3.44, 13.28], [1.49, 4.29, 15.51], [1.49, 2.58, 16.67], [2.98, 3.43, 17.81], [4.47, 2.58, 29.5], [2.98, 5.15, 29.33], [0.02, 5.15, 29.33], [1.5, 2.59, 29.33], [1.5, 4.29, 27.08], [3.01, 1.73, 27.08], [-0.02, 1.73, 27.08], [-1.48, 4.26, 27.08], [1.5, 0.85, 24.78], [0.01, 3.43, 24.78], [2.99, 3.43, 24.78], [4.47, 0.85, 24.78], [4.48, 2.57, 22.44], [0.06, 0.02, 22.49], [2.94, 0.02, 22.49], [1.5, 2.52, 22.49], [1.5, 4.29, 20.41], [2.92, 1.68, 19.97], [0.07, 1.68, 19.97], [-1.48, 4.36, 19.97]], "largest_force_eV_per_A": 0.013}, "run_times": ["structure search with the learned potential PET-MAD and D3 (52 atoms): 103 s on 16 vCPUs (AMD EPYC).", "r²SCAN+rVV10 relaxation of a slab in our DFT code, 5 runs (20 to 52 atoms): 22 to 251 s each on 16 vCPUs (AMD EPYC, Intel Xeon).", "r²SCAN+rVV10 single point of a slab in our DFT code, 5 runs (20 to 52 atoms): 14 to 132 s each on 16 vCPUs (AMD EPYC, Intel Xeon)."]}